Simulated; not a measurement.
{"formula": "LiGd4CuO8", "space_group": "Cmmm", "property": "electric field gradients and quadrupole couplings", "method": {"name": "r²SCAN", "program": "dft", "known_error": "In our tests on 74 crystals, none a known magnet or with a U, 83 quadrupole couplings lay typically 10% from the measured ones, but small ones can be far off, and in four salts with nearly degenerate d orbitals Fe's Mössbauer splittings were mostly 1.6 to 3 times too large."}, "notes": ["The gradients are for atoms at rest. Vzz is the tensor's principal value of largest size. A coupling is the size of eQVzz/h, for the isotope's tabulated quadrupole moment Q (Stone, IAEA, INDC(NDS)-0833, 2021). A site's number counts its element's sites in the structure's order.", "Spin–orbit coupling is left out, which can move the gradients at and beside Gd. In our tests it moved some heavy elements' by next to nothing, and Bi's in Bi₂Se₃ by over half.", "The gradient at Gd1 and Gd2 is less sure than the known error says: in our tests on three metals, Gd's was 0.4 to 1.6 times the measured one.", "The gradients are those of the magnetic state, whose order, uneven filling of the orbitals or slight distortion can give a site a gradient or an asymmetry that the structure's symmetry forbids. Where it makes a site's atoms differ, the largest is given. An NQR line leaves out the hyperfine field of that order, which would split it.", "The remaining notes are on the crystal's structure and ground state.", "r²SCAN can choose the wrong magnetic order, or give one to a crystal that really has none."], "caution": "Some of these results are doubtful; see the notes after them.", "values": {"sites": {"Li": {"Vzz_1e21_V_per_m2": 0.39, "asymmetry": 0.01, "isotope": "7Li", "quadrupole_coupling_size_MHz": 0.377, "highest_NQR_line_MHz": 0.188}, "Gd1": {"Vzz_1e21_V_per_m2": -3.1, "asymmetry": 0.91, "isotope": "155Gd", "quadrupole_coupling_size_MHz": 95.3, "highest_NQR_line_MHz": 53.8}, "Gd2": {"Vzz_1e21_V_per_m2": 3.18, "asymmetry": 1.0, "isotope": "155Gd", "quadrupole_coupling_size_MHz": 97.5, "highest_NQR_line_MHz": 56.2}, "Cu": {"Vzz_1e21_V_per_m2": -9.73, "asymmetry": 0.0, "Vzz_axis": "along b", "isotope": "63Cu", "quadrupole_coupling_size_MHz": 51.8, "highest_NQR_line_MHz": 25.9}, "O1": {"Vzz_1e21_V_per_m2": 0.74, "asymmetry": 0.08, "isotope": "17O", "quadrupole_coupling_size_MHz": 0.461, "highest_NQR_line_MHz": 0.138}, "O2": {"Vzz_1e21_V_per_m2": 11.6, "asymmetry": 0.19, "isotope": "17O", "quadrupole_coupling_size_MHz": 7.16, "highest_NQR_line_MHz": 2.13}}}, "structure": {"cell": {"a": 5.479, "b": 11.816, "c": 5.479}, "sites": [["Li", "2a", 0, 0, 0], ["Gd", "4i", 0, 0.3511, 0], ["Gd", "4j", 0, 0.1494, 0.5], ["Cu", "2c", 0.5, 0, 0.5], ["O", "8m", 0.25, 0.25, 0.2491], ["O", "8o", 0.2617, 0, 0.262]], "relaxed_in": "r²SCAN", "starting_structure": "a calculated one, made by putting other elements into a structure from the Materials Project or the Crystallography Open Database and relaxing it with the learned potential PET-OMat"}, "ground_state": {"method": "r²SCAN", "program": "dft", "energy_above_hull_meV_per_atom": 11, "magnetic_order": "antiferromagnetic"}, "notes_on_the_results": {"notes": ["By Löwdin's projections, Cu's d orbitals hold 9.17 electrons, and dxy + dx²−y² − (dxz + dyz)/2 − dz² is −0.66, with z along the axis of Vzz. These counts move charge from anions to cations, so they compare only between sites with like neighbours, and to about 0.03 electron. A positive imbalance makes Vzz more positive, but uneven p orbitals, which aren't counted, often outweigh it.", "Where the asymmetry is near 1, Vzz's sign and axis say little.", "The remaining notes are on the crystal's structure and ground state.", "At its size, the gap in r²SCAN is typically 20 to 40% too narrow, by our tests, and can be under half the real one."]}, "run_times": {"this_property": ["r²SCAN single point with electric field gradients (14 atoms, 200 k-points, spin-polarised): 2.7 min on 4 vCPUs (Intel Xeon).", "r²SCAN single point (14 atoms, 200 k-points, spin-polarised): 2.9 min on 4 vCPUs (Intel Xeon).", "Together these used 22 vCPU-minutes."]}}